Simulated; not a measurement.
{"guest": "Ru", "face": "Al₃Sc(111)", "about": "Ru in place of Al, from the face inwards. That bears on whether it gathers at the face of a growing film of Al3Sc, or is buried in it. The face was cut from the crystal with a = 4.09 Å, with Al and Sc outermost.", "method": "Plane-wave PAW DFT in VASP 6.6.1, with its usual datasets at 450 eV. rev-vdW-DF2 made the structures, from the proposals of the learned potential PET-MAD. RPBE, BEEF-vdW and r²SCAN+rVV10 are single points on those, with all lengths scaled to each one's own lattice. The face is an ideal one, in a small cell with no other defect, and energies are electronic unless they say otherwise. The slab is Al54Sc18, 12.0 Å thick with its lowest 24 atoms held, in a cell of 0.87 nm² by 25.3 Å. Its k-mesh is 2×2 shifted for structures and 4×4 shifted for energies, which are extrapolated from a Gaussian smearing of 0.2 eV, and have a dipole correction. The slab's runs have no spin, and each state was tested for a magnet from one start in rev-vdW-DF2. Against rev-vdW-DF2's, lengths are +1.1% in RPBE, +0.1% in BEEF-vdW, -0.3% in r²SCAN+rVV10. The guest is counted from solid Ru, and the atom that it replaces from solid Al, which needn't be in equilibrium with this compound.", "search": "One Al atom was replaced in each of 3 of its planes. At each site, PET-MAD relaxed 32 starts up to 1.5 Å off the site, and DFT the lowest one or two that stayed within 2.4 Å of it and left the other atoms on theirs. Any structure in which whole planes of the film had slid was set aside, even if lower, since these values are for the unfaulted film. The guest may be lower between the atoms, on top of the face, or where a neighbour has filled the site, none of which is sought here, and nor is any barrier.", "known_errors": ["Our check against measurements, mostly quoted ones, had only lone atoms in pure metals, with no halogen and only two on a lattice site. It added the interstitials' zero-point energies. For the deepest H's energy against the enthalpy of solution in the bulk, in 14 cases (H), rev-vdW-DF2 was off by a mean 0.11 eV (24% of their mean size), and by 21% in the changes between them, which met our mark. The first figure is 42% in RPBE, 52% in BEEF-vdW and 23% in r²SCAN+rVV10. For the face's state against the deepest, beside the enthalpy of segregation, in 15 cases (C, S, Si and H), rev-vdW-DF2 was off by a mean 0.29 eV (23% of their mean size), and by 56% in the changes between them, which missed our mark. The first figure is 25% in RPBE, 25% in BEEF-vdW and 30% in r²SCAN+rVV10. Those on a lattice site were off by 0.70 eV (50%) and 0.75 eV (79%), against measurements that we had marked beforehand as weak.", "In random samples, the differences between a case's states and tops moved by a mean 0.01 eV (1% of their mean size) and at most 0.10 eV, in 174 cases, with two more k-points each way in rev-vdW-DF2. Lone atoms' formation energies then moved by a mean 0.01 eV (1% of their mean size) and at most 0.14 eV, in 171 cases. The Bader charges' grid wasn't tested.", "Our DFT code, a second code with its own datasets, differed on the energies between states and tops by a mean 0.02 eV (1% of their mean size) and at most 0.14 eV, in 122 cases, and in r²SCAN+rVV10 by a mean 0.02 eV (1% of their mean size) and at most 0.15 eV, in 122 cases. It didn't repeat the formation energies.", "On lattice sites, a larger slab moved those differences in rev-vdW-DF2 by a mean 0.11 eV (13% of their mean size) and at most 0.53 eV, in 18 cases, and the formation energies by a mean 0.09 eV (5% of their mean size) and at most 0.59 eV, in 20 cases.", "Between the atoms, a larger slab moved those differences in rev-vdW-DF2 by a mean 0.08 eV (4% of their mean size) and at most 0.37 eV, in 9 cases, and the formation energies by a mean 0.05 eV (4% of their mean size) and at most 0.20 eV, in 9 cases.", "With three times the starts, on the same potential, 1 of 119 states and 1 of 15 tops were new or over 0.05 eV lower."], "sites": [{"site_under_the_outermost_atoms_Å": 0.0, "the_guest_lies": "beside or over the vacancy, rather than in it", "formation_energy_eV": {"rev-vdW-DF2": 0.36, "RPBE": 0.13, "BEEF-vdW": 0.2, "r²SCAN+rVV10": 0.12, "range": "0.24 eV, 119% of their mean size", "signs": "agree"}, "energy_over_that_at_4.9_Å_eV": {"rev-vdW-DF2": 0.44, "RPBE": 0.31, "BEEF-vdW": 0.38, "r²SCAN+rVV10": 0.26, "range": "0.18 eV, 52% of their mean size", "signs": "agree"}, "in_rev-vdW-DF2": {"move_off_the_site_Å": 2.03, "height_over_the_clean_face's_outermost_atoms_Å": -1.08, "nearest_neighbours_Å": {"Al": [2.41, 2.45, 2.45, 2.46, 2.46]}, "bader_charge_e": -2.95, "largest_move_of_a_film_atom_Å": 0.54, "it_and_its_neighbours_Å": "Ru 0.00 0.00 -1.08; Al 0.89 1.55 -2.70; Al 0.89 -1.62 -2.69; Al -1.85 -0.04 -2.69; Al -1.05 1.76 0.28; Al 2.05 -0.03 0.28"}}, {"site_under_the_outermost_atoms_Å": 2.5, "the_guest_lies": "in the site", "formation_energy_eV": {"rev-vdW-DF2": -0.03, "RPBE": -0.11, "BEEF-vdW": -0.14, "r²SCAN+rVV10": -0.1, "range": "0.11 eV, of values near zero", "signs": "too near zero to tell"}, "energy_over_that_at_4.9_Å_eV": {"rev-vdW-DF2": 0.05, "RPBE": 0.06, "BEEF-vdW": 0.04, "r²SCAN+rVV10": 0.04, "range": "0.02 eV, of values near zero", "signs": "agree"}, "in_rev-vdW-DF2": {"move_off_the_site_Å": 0.06, "height_over_the_clean_face's_outermost_atoms_Å": -2.54, "nearest_neighbours_Å": {"Sc": [2.78, 2.9, 2.9, 2.95], "Al": [2.79, 2.79, 2.8, 2.8, 2.8, 2.8, 2.88, 2.88]}, "bader_charge_e": -1.99, "largest_move_of_a_film_atom_Å": 0.14, "it_and_its_neighbours_Å": "Ru 0.00 0.00 -2.54; Sc 0.80 1.38 -0.25; Al -0.80 1.38 -4.83; Al 1.59 -0.01 -4.83; Al 2.43 1.39 -2.56; Al -0.01 2.80 -2.56; Al -0.03 -2.80 -2.53; Al -2.41 -1.43 -2.52; Al 0.76 -1.46 -0.17; Al -1.65 -0.07 -0.17; Sc 2.49 -1.49 -2.56; Sc -2.53 1.42 -2.56; Sc -0.86 -1.48 -4.94"}}, {"site_under_the_outermost_atoms_Å": 4.9, "the_guest_lies": "in the site", "formation_energy_eV": {"rev-vdW-DF2": -0.08, "RPBE": -0.17, "BEEF-vdW": -0.18, "r²SCAN+rVV10": -0.14, "range": "0.10 eV, 70% of their mean size", "signs": "agree"}, "in_rev-vdW-DF2": {"move_off_the_site_Å": 0.02, "height_over_the_clean_face's_outermost_atoms_Å": -4.93, "nearest_neighbours_Å": {"Al": [2.77, 2.77, 2.78, 2.78, 2.78, 2.78, 2.8, 2.8], "Sc": [2.88, 2.93, 2.93, 2.94]}, "bader_charge_e": -2.12, "largest_move_of_a_film_atom_Å": 0.15, "it_and_its_neighbours_Å": "Ru 0.00 0.00 -4.93; Al 0.00 2.77 -4.95; Al 2.40 1.39 -4.95; Al 1.60 0.01 -7.21; Al -0.80 1.38 -7.21; Al -0.02 -2.78 -4.93; Al -2.40 -1.40 -4.93; Al 0.80 -1.42 -2.66; Al -1.63 -0.02 -2.66; Sc 0.82 1.43 -2.57; Sc 2.53 -1.48 -4.93; Sc -2.54 1.45 -4.93; Sc -0.85 -1.47 -7.33"}}], "run_times": ["rev-vdW-DF2 single points on a crystal at several volumes in VASP, 3 runs (1 to 4 atoms): 364 to 396 s each on 16 vCPUs (AMD EPYC).", "RPBE single points on a crystal at several volumes in VASP, 3 runs (1 to 4 atoms): 19 to 45 s each on 16 vCPUs (AMD EPYC).", "BEEF-vdW single points on a crystal at several volumes in VASP, 3 runs (1 to 4 atoms): 347 to 408 s each on 16 vCPUs (AMD EPYC).", "r²SCAN+rVV10 single points on a crystal at several volumes in VASP, 3 runs (1 to 4 atoms): 100 to 170 s each on 16 vCPUs (AMD EPYC).", "a search with the learned potential PET-MAD, 4 runs (72 atoms): 37 to 68 s each on 16 vCPUs (AMD EPYC).", "rev-vdW-DF2 relaxation of a slab in VASP, with the learned potential PET-MAD choosing the steps, 6 runs (72 atoms): 395 to 461 s each on 16 vCPUs (AMD EPYC, Intel Xeon).", "rev-vdW-DF2 single point on a slab in VASP, with Bader's charges by critic2, 5 runs (72 atoms): 484 to 922 s each on 16 vCPUs (AMD EPYC, Intel Xeon).", "RPBE, BEEF-vdW and r²SCAN+rVV10 single points on a slab in VASP, 4 runs (72 atoms): 2,002 to 3,252 s each on 16 vCPUs (AMD EPYC, Intel Xeon).", "rev-vdW-DF2 test for spin in VASP, 4 runs (72 atoms): 769 to 5,111 s each on 16 vCPUs (AMD EPYC)."]}